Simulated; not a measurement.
{"formula": "Rb2BaMgCl6", "space_group": "P2_1/c", "property": "relaxed structure and formation energy", "method": {"name": "r²SCAN+rVV10", "program": "dft"}, "notes": ["A learned potential took the relaxation's first steps, and DFT finished it. No distortion of lower symmetry was looked for, except any that an order of spins or orbitals brings, so the crystal may be unstable against one.", "The hull is built from a list of measured and predicted phases of these elements, in the same method. Most of those were relaxed by a learned potential and then loosely by DFT, which in a few left the potential's cell as it was.", "A label such as Cl1 counts that element's sites, in the structure's order.", "The formation energy is relative to bcc Rb, bcc Ba, hcp Mg and Cl₂ molecules.", "Our list of phases has no other structure of this formula, so none was compared.", "The gap of a halide in r²SCAN+rVV10 is typically 25 to 35% too narrow, by our tests."], "structure": {"cell": {"a": 7.388, "b": 7.705, "c": 12.908, "beta": 124.26}, "sites": [["Rb", "4e", 0.2737, 0.0648, 0.7528], ["Ba", "2a", 0, 0, 0], ["Mg", "2d", 0.5, 0, 0.5], ["Cl", "4e", 0.187, 0.0214, 0.2748], ["Cl", "4e", 0.2663, 0.6787, 0.0441], ["Cl", "4e", 0.3739, 0.2245, 0.0475]], "relaxed_in": "r²SCAN+rVV10", "before_relaxation": {"source": "a calculated one from the Alexandria database", "space_group": "P2_1/c", "cell": {"a": 7.593, "b": 7.817, "c": 13.178, "beta": 124.5}, "sites": [["Rb", "4e", 0.2689, 0.0554, 0.7514], ["Ba", "2a", 0, 0, 0], ["Mg", "2d", 0.5, 0, 0.5], ["Cl", "4e", 0.1894, 0.0246, 0.2749], ["Cl", "4e", 0.2725, 0.6854, 0.0423], ["Cl", "4e", 0.367, 0.2308, 0.0484]]}}, "values": {"formation_energy_eV_per_atom": -2.466, "energy_above_hull_meV_per_atom": 60, "cohesive_energy_eV_per_atom": 3.82, "band_gap_eV": 5.89, "gap_is_direct": false, "least_direct_gap_eV": 5.97, "density_g_per_cm3": 2.98, "volume_Å3_per_atom": 30.37, "magnetic_order": "none", "dimensions_of_bonding": 3, "is_polar": false, "nearest_neighbours_Å": {"Mg–Cl": 2.5, "Ba–Cl": 3.0, "Rb–Cl": 3.26}, "neighbours": {"Rb": "8 Cl at 3.26 to 3.76 Å [1 more Cl at 4.25 Å]", "Ba": "6 Cl (2 at 3.00, 2 at 3.01 and 2 at 3.02 Å) [BaCl₆ octahedron]", "Mg": "6 Cl (2 at 2.50, 2 at 2.51 and 2 at 2.53 Å) [MgCl₆ octahedron]", "Cl1": "1 Mg at 2.50 Å, 1 Ba at 3.00 Å and 2 Rb at 3.28 and 3.30 Å", "Cl2": "1 Mg at 2.51 Å, 1 Ba at 3.01 Å and 3 Rb (1 at 3.26, 1 at 3.51 and 1 at 3.76 Å)", "Cl3": "1 Mg at 2.53 Å, 1 Ba at 3.02 Å and 3 Rb (1 at 3.29, 1 at 3.52 and 1 at 3.66 Å)"}, "lowest_mixture_of_other_formulas": [{"formula": "Rb2MgCl4", "space_group": "I4/mmm", "share_of_atoms": 0.7, "formation_energy_eV_per_atom": -2.31, "structure_is_from": "the Materials Project"}, {"formula": "BaCl2", "space_group": "Pnma", "share_of_atoms": 0.3, "formation_energy_eV_per_atom": -3.03, "structure_is_from": "the Materials Project"}], "energy_above_that_mixture_meV_per_atom": 60}, "notes_on_the_results": {"notes": ["Through its 6 Cl, Ba shares corners with 6 Mg. Through its 6 Cl, Mg shares corners with 6 Ba. That count leaves out Rb.", "No moments survive from a start with parallel spins.", "The band gap is indirect, from the zone-boundary point k = (0, 0.5, 0.5) to Γ. The least direct gap lies at Γ. Here k is in the reciprocal axes of the conventional cell."], "on_the_method": {"known_error": "On compounds with a large volume per atom in our tests, it missed measured formation enthalpies by 0.06 eV per atom and volumes by 1.7% on average. Its competing phases and elements may have used any of our builds. Put on one zero, their energies agreed within 0.13 meV per atom in nine of ten, but about one magnetic run in fifty ended in another state."}}, "run_times": {"relaxation_and_ground_state": ["The learned potential PET-MAD, first guess at the structure, which DFT may not use (20 atoms): 12 s on 4 vCPUs (Intel Xeon).", "r²SCAN+rVV10 single point, 2 runs (20 atoms): 10 s (18 k-points, spin-polarised) and 17 s (72 k-points) on 16 vCPUs (Intel Xeon).", "r²SCAN+rVV10 relaxation (20 atoms, 18 k-points, 4 steps): 10 s on 16 vCPUs (Intel Xeon).", "r²SCAN+rVV10 single point with band energies, 2 runs (20 atoms, 18 k-points): 11 s (bands at 20 k-points) and 46 s (bands at 54 k-points) on 16 vCPUs (Intel Xeon).", "Together these used 26 vCPU-minutes."]}}